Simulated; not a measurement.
{"formula": "YAlO3", "space_group": "Pnma", "property": "relaxed structure and ground state", "method": {"name": "rVV10", "program": "VASP 6.6.1", "in_general": "The crystal is relaxed with density functional theory in VASP, a plane-wave PAW code, using rVV10, a nonlocal van der Waals functional, with spin. DFT starts from a learned potential's guess (PET-MAD or PET-OMat) where that lies near the starting structure, and from the starting structure too where the guess goes far. A few collinear magnetic orders are tried wherever a moment survives, and the relaxation keeps the starting symmetry unless such an order lowers it. All this is at 0 K, for perfectly ordered crystals, without zero-point energy, spin–orbit coupling or a Hubbard U. VASP gives the energies, forces and stresses, and our own optimiser moves the atoms and the cell, with the stress corrected for the finite cutoff."}, "values": {"volume_Å3_per_atom": 10.55, "density_g_per_cm3": 5.16, "formation_energy_eV_per_atom": -3.532, "band_gap_eV": 5.57, "least_direct_gap_eV": 5.6, "magnetic_order": "none"}, "structure": {"cell": {"a": 5.396, "b": 7.467, "c": 5.237}, "sites": [["Y", "4c", 0.0536, 0.25, 0.4877], ["Al", "4a", 0, 0, 0], ["O", "4c", 0.4765, 0.25, 0.5871], ["O", "8d", 0.2054, 0.5458, 0.7049]], "relaxed_in": "rVV10", "starting_structure": "a calculated one from the Materials Project", "before_relaxation": {"space_group": "Pnma", "cell": {"a": 5.317, "b": 7.372, "c": 5.176}, "sites": [["Y", "4c", 0.0523, 0.25, 0.4881], ["Al", "4a", 0, 0, 0], ["O", "4c", 0.4787, 0.25, 0.5832], ["O", "8d", 0.2066, 0.5439, 0.7063]]}}, "notes_on_the_results": {"notes": ["Relaxed YAlO₃: space group Pnma, 20 atoms in the primitive cell, 10.55 Å³ per atom, 5.16 g/cm³", "Neighbours: Y has 8 O at 2.27 to 2.62 Å [1 more O at 3.04 Å]. Al has 6 O (4 at 1.93 and 2 at 1.95 Å) [AlO₆ octahedron]. O1 has 2 Al at 1.93 Å (152° apart) and 2 Y at 2.27 and 2.34 Å. O2 has 2 Al at 1.93 and 1.95 Å (151° apart) and 3 Y (1 at 2.30, 1 at 2.49 and 1 at 2.62 Å). The shortest Y–Al distance is 3.05 Å, Y–Y 3.67 Å and Al–Al 3.73 Å.", "Formation energy: −3.532 eV per atom, from hcp Y (space group P6_3/mmc), fcc Al (space group Fm-3m) and O₂ molecules.", "Magnetism: no moments survive from a start with parallel spins.", "Band gap (rVV10): 5.57 eV, indirect, from Γ to a point near k = (0, 0, 0.17). At their nearest, the two edges' k-points lie 0.20 Å⁻¹ apart. The least direct gap is 5.60 eV, at Γ. Here k is in the reciprocal axes of the conventional cell."]}, "run_times": {"this_calculation": ["VASP, rVV10 single point, 2 runs (20 atoms): 55 s (24 k-points, spin-polarised, light settings) and 75 s (96 k-points) on 32 vCPUs (Intel Xeon).", "The learned potential PET-OMat, finite-difference Hessian to precondition DFT's relaxation (20 atoms): 14 s on 4 vCPUs (AMD EPYC).", "VASP, rVV10 relaxation (20 atoms, 24 k-points, 3 steps): 1.9 min on 32 vCPUs (Intel Xeon).", "VASP, rVV10 single point with band energies (20 atoms, 54 k-points, bands at 91 k-points): 5.0 min on 32 vCPUs (AMD EPYC).", "Together these used 4.8 vCPU-hours."]}}